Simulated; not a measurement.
{"formula": "Sr6HfO8", "space_group": "Fm-3m", "property": "electronic permittivity and Born charges", "method": {"name": "HSE06 perturbation theory, with the ions held, on the structure from r²SCAN", "program": "dft", "known_error": "In our tests of HSE06 on 19 crystals without moments, the electronic permittivity was typically 2% from the measured one, and at worst 35% too low."}, "notes": ["The indices and the reflectance, at normal incidence, hold well below the gap and above the vibrations, and the polarisability is by Clausius and Mossotti's relation.", "Tensors have x along a and y in the plane of a and b, and a Born tensor is that of the atom at its site's listed position, with a row for each direction of the field. An element's sites are numbered in the structure's order.", "The structure's stability wasn't tested in HSE06.", "The values leave out spin–orbit coupling.", "The remaining notes are on the crystal's structure and ground state.", "The gap in r²SCAN is typically 20 to 30% too narrow, by our tests."], "structure": {"cell": {"a": 10.133}, "sites": [["Sr", "24d", 0, 0.25, 0.25], ["Hf", "4a", 0, 0, 0], ["O", "8c", 0.25, 0.25, 0.25], ["O", "24e", 0.2098, 0, 0]], "relaxed_in": "r²SCAN", "starting_structure": "a calculated one, made by putting other elements into a structure from the Materials Project or the Crystallography Open Database and relaxing it with the learned potential PET-OMat"}, "values": {"electronic_permittivity": 3.2, "refractive_index": 1.79, "principal_refractive_indices": [1.789, 1.789, 1.789], "birefringence": 0.0, "reflectance_below_the_gap": 0.08, "electronic_polarisability_Å3_per_formula_unit": 26.3, "electronic_permittivity_tensor": [[3.2, 0, 0], [0, 3.2, 0], [0, 0, 3.2]], "born_charges_e": [{"site": "Sr", "mean": 2.4, "tensor": [[2.47, 0, 0], [0, 2.37, 0.68], [0, 0.68, 2.37]]}, {"site": "Hf", "mean": 4.38}, {"site": "O1", "mean": -2.36}, {"site": "O2", "mean": -2.35, "tensor": [[-2.69, 0, 0], [0, -2.17, 0], [0, 0, -2.17]]}]}, "ground_state": {"method": "r²SCAN", "program": "dft", "energy_above_hull_meV_per_atom": 24, "magnetic_order": "none"}, "run_times": {"this_property": ["HSE06 single point (15 atoms, 2×2×2 k-mesh): 8 s on 16 vCPUs (AMD EPYC).", "HSE06 DFPT permittivity and Born charges with their ground state (15 atoms, 2×2×2 k-mesh, 4×4×4 k-mesh for the field's response in a reduced basis, 2×2×2 k-mesh for the exact exchange in that response): 3.6 min on 16 vCPUs (AMD EPYC).", "Together these used 60 vCPU-minutes."]}}